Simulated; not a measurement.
{"formula": "MnWO4", "space_group": "P2/c", "property": "the band gap in the modified Becke–Johnson potential, a semilocal stand-in for a hybrid", "method": {"name": "the mBJ potential, starting from the crystal as relaxed in r²SCAN+U (U = 1.7 eV on Mn and 3 eV on W)", "program": "VASP 6.6.1", "run_in": "mBJ", "in_general": "Tran and Blaha's potential (2009) is made for gaps. It is self-consistent on the ground state's structure and magnetic order, without spin–orbit coupling. In our tests against measured gaps, it erred by 0.2 eV without bias for 29 common s–p semiconductors, where r²SCAN was 0.55 too low. mBJ averaged 0.7 too low for wide-gap insulators, 0.4 for empty d shells and 1.3 for copper(I). Open d shells can be far off. VASP gives the potential and its levels, and our own scripts find the band edges.", "caveats": ["The authors of mBJ fitted its two parameters to the measured band gaps of 23 solids, and this crystal may have been among them."]}, "structure": {"cell": {"a": 4.824, "b": 5.771, "c": 5, "beta": 91.1}, "sites": [["Mn", "2e", 0, 0.1816, 0.25], ["W", "2f", 0.5, 0.6799, 0.25], ["O", "4g", 0.2483, 0.1263, 0.6048], ["O", "4g", 0.2898, 0.3969, 0.0578]], "relaxed_in": "r²SCAN+U (U = 1.7 eV on Mn and 3 eV on W)", "starting_structure": "a measured one from the Crystallography Open Database"}, "values": {"band_gap_in_mBJ_in_eV": 2.43, "excess_of_the_least_direct_gap_over_the_band_gap_in_mBJ_in_eV": 0.06}, "notes_on_the_results": {"notes": ["Band gap in mBJ, by VASP, on the structure and in the magnetic order that r²SCAN+U gave: 2.43 eV, indirect. The least direct gap is 2.49 eV. That is in the zone of the magnetic cell, which is twice as large as the crystal's primitive cell and folds its bands.", "The potential's strength c, which follows from the cell's mean of |∇ρ|/ρ, is 1.44. Becke and Johnson's own potential has c = 1.", "Band gap in r²SCAN+U itself, by our DFT code in the ground state: 2.58 eV, indirect.", "Moments within atomic spheres in mBJ: Mn 4.28 μB (r²SCAN+U has 4.18)."]}, "run_times": {"this_calculation": ["VASP, mBJ ground state and band-edge search, including its r²SCAN start, with its SCF unconverged (24 atoms, 36 k-points, spin-polarised): 13 min on 16 vCPUs (AMD EPYC).", "VASP, mBJ ground state and band-edge search, including its r²SCAN start (24 atoms, 36 k-points, spin-polarised): 35 min on 16 vCPUs (AMD EPYC).", "Together these used 13 vCPU-hours."]}}